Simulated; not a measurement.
{"formula": "ZnBeS2", "space_group": "Pna2_1", "property": "effective masses", "method": {"name": "r²SCAN without spin–orbit coupling or phonons, as the bare bands' conductivity masses, averaged over each edge's carriers at 300 K", "program": "The DFT code and BoltzTraP2 26.3.1", "known_error": "In our tests against HSE06 with spin–orbit coupling, r²SCAN's mean masses were 8% off for the electrons of 12 semiconductors and 13% off for the holes of nine, which were mostly too light."}, "notes": ["A carrier's mass is the harmonic mean over directions.", "The distance to the next band is the least at one k-point, among the states within 0.1 eV of the edge.", "Coordinates of k are in the reciprocal axes of the conventional cell.", "The remaining notes are on the crystal's structure and ground state.", "The gap in r²SCAN is typically 20 to 30% too narrow, by our tests."], "values": {"electron_mass_mₑ": 0.51, "electron_masses_by_direction_mₑ": {"along b": 0.36, "along c": 0.4, "along a": 1.8}, "electron_density_of_states_mass_mₑ": 1.6, "effective_density_of_conduction_states_at_300_K_per_cm3": 5.3e+19, "conduction_bottom_at": "near k = (0, 0, 0.36)", "distance_to_the_next_conduction_band_eV": 0.0, "hole_mass_mₑ": 1.1, "hole_masses_by_direction_mₑ": {"along a": 0.88, "along b": 0.95, "along c": 1.6}, "hole_density_of_states_mass_mₑ": 1.6, "effective_density_of_valence_states_at_300_K_per_cm3": 4.9e+19, "valence_top_at": "Γ", "distance_to_the_next_valence_band_eV": 0.0}, "structure": {"cell": {"a": 6.238, "b": 7.251, "c": 5.95}, "sites": [["Zn", "4a", 0.0877, 0.1239, 0], ["Be", "4a", 0.077, 0.6255, 0.0015], ["S", "4a", 0.0669, 0.6096, 0.6447], ["S", "4a", 0.0988, 0.1404, 0.6093]], "relaxed_in": "r²SCAN", "starting_structure": "a calculated one from the Alexandria database"}, "ground_state": {"method": "r²SCAN", "program": "dft", "energy_above_hull_meV_per_atom": 14, "magnetic_order": "none"}, "run_times": {"this_property": ["r²SCAN single point with band energies, 2 runs (16 atoms, 36 k-points): 8 s (bands at 1 k-point) and 22 s (bands at 45 k-points) on 4 vCPUs.", "r²SCAN single point with band energies, 5 runs (16 atoms, 36 k-points): from 15 s (bands at 248 k-points) to 22 s (bands at 320 k-points) on 16 vCPUs (AMD EPYC), summing to 88 s.", "BoltzTraP2, band interpolation and Boltzmann transport (16 atoms, 7 bands, 756 irreducible k-points): 27 s on 4 vCPUs (AMD EPYC).", "Together these used 27 vCPU-minutes."]}}